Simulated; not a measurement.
{"formula": "La2NiIrO6", "space_group": "P2_1/c", "property": "relaxed structure and formation energy", "method": {"name": "r²SCAN+U (U = 2.4 eV on Ni)", "program": "Our DFT code, and our DFT code for spin–orbit coupling, in r²SCAN's locally collinear form", "known_error": "On oxides and halides with a U in our tests, it missed measured formation enthalpies by 0.03 eV per atom and volumes by 1% on average. Its competing phases and elements may have used any of our builds. Put on one zero, their energies agreed within 0.13 meV per atom in nine of ten, but about one magnetic run in fifty ended in another state."}, "notes": ["A learned potential took the relaxation's first steps, and DFT finished it. No distortion of lower symmetry was looked for, except any that an order of spins or orbitals brings, so the crystal may be unstable against one.", "The values with spin–orbit coupling rest on a further run, with no atom moved and the spins started along c. All the others leave it out. In our tests on six compounds, our DFT code and VASP differed by 0.01 eV per atom on average in the coupling's effect on the formation energy.", "The hull is built from a list of measured and predicted phases of these elements, in the same method. Most of those were relaxed by a learned potential and then loosely by DFT, which in a few left the potential's cell as it was.", "The energies of the metals with a U, and of O₂, F₂ and Cl₂, each have a shift that is fitted to measured formation enthalpies.", "A label such as O1 counts that element's sites, in the structure's order.", "The formation energy is relative to double hcp La, Ni's fitted energy, fcc Ir and O₂'s fitted energy.", "Our list of phases has no other structure of this formula, so none was compared.", "Its two gaps alone don't show whether spin–orbit coupling has inverted the bands.", "The magnetic orders were compared without spin–orbit coupling, which is strong on Ir, and can change which is lowest.", "r²SCAN+U can choose the wrong magnetic order, or give one to a crystal that really has none."], "caution": "Some of these results are doubtful; see the notes after them.", "structure": {"cell": {"a": 5.576, "b": 5.687, "c": 9.589, "beta": 125.1}, "sites": [["La", "4e", 0.2354, 0.0517, 0.7487], ["Ni", "2a", 0, 0, 0], ["Ir", "2d", 0.5, 0, 0.5], ["O", "4e", 0.1549, 0.2056, 0.4521], ["O", "4e", 0.2572, 0.7121, 0.4553], ["O", "4e", 0.341, 0.0175, 0.2531]], "relaxed_in": "r²SCAN+U (U = 2.4 eV on Ni)", "before_relaxation": {"source": "a calculated one from the Materials Project", "space_group": "P2_1/c", "cell": {"a": 5.551, "b": 5.78, "c": 9.666, "beta": 124.84}, "sites": [["La", "4e", 0.2351, 0.0576, 0.7489], ["Ni", "2a", 0, 0, 0], ["Ir", "2d", 0.5, 0, 0.5], ["O", "4e", 0.1539, 0.2, 0.4516], ["O", "4e", 0.2571, 0.7067, 0.451], ["O", "4e", 0.3429, 0.0252, 0.2519]]}}, "values": {"formation_energy_eV_per_atom": -2.488, "energy_above_hull_meV_per_atom": 0, "band_gap_eV": 0.13, "gap_is_direct": false, "least_direct_gap_eV": 0.19, "density_g_per_cm3": 8.34, "volume_Å3_per_atom": 12.44, "magnetic_order": "ferrimagnetic", "kind_of_order_is_decided_in_this_method": true, "net_moment_μB_per_formula_unit": 1.0, "formation_energy_with_spin_orbit_eV_per_atom": -2.508, "band_gap_with_spin_orbit_eV": 0.35, "dimensions_of_bonding": 3, "is_polar": false, "nearest_neighbours_Å": {"Ir–O": 2.0, "Ni–O": 2.05, "La–O": 2.4}, "neighbours": {"La": "8 O at 2.40 to 2.77 Å [2 more O at 3.23 to 3.29 Å]", "Ni": "6 O (4 at 2.05 and 2 at 2.10 Å) [NiO₆ octahedron]", "Ir": "6 O (2 at 2.00, 2 at 2.01 and 2 at 2.07 Å) [IrO₆ octahedron]", "O1": "1 Ni at 2.05 Å, 1 Ir at 2.07 Å (Ni–O–Ir 150°) and 3 La (1 at 2.40, 1 at 2.63 and 1 at 2.76 Å)", "O2": "1 Ir at 2.01 Å, 1 Ni at 2.10 Å (Ir–O–Ni 152°) and 3 La (1 at 2.43, 1 at 2.65 and 1 at 2.77 Å)", "O3": "1 Ir at 2.00 Å, 1 Ni at 2.05 Å (Ir–O–Ni 151°) and 2 La at 2.40 and 2.51 Å"}, "shortest_distances_of_other_pairs_Å": {"La–Ni": 3.21, "La–Ir": 3.22, "La–La": 3.88, "Ni–Ir": 3.92}, "lowest_mixture_of_other_formulas": [{"formula": "La5Ir2O12", "space_group": "C2/m", "share_of_atoms": 0.7, "formation_energy_eV_per_atom": -2.903, "structure_is_from": "Alexandria"}, {"formula": "NiO", "space_group": "Fm-3m", "share_of_atoms": 0.2, "formation_energy_eV_per_atom": -1.234, "structure_is_from": "the Materials Project"}, {"formula": "La3Ir3O11", "space_group": "Pn-3", "share_of_atoms": 0.089, "formation_energy_eV_per_atom": -2.3, "structure_is_from": "the Materials Project"}, {"formula": "Ir", "share_of_atoms": 0.011}], "energy_above_that_mixture_meV_per_atom": -4}, "notes_on_the_results": {"notes": ["Through its 8 O, La shares faces with 1 Ni and 1 Ir, edges with 4 La, 2 Ni and 2 Ir, and corners with 6 La, 1 Ni and 1 Ir. Through its 6 O, Ni shares faces with 2 La, edges with 4 La, and corners with 2 La and 6 Ir. Through its 6 O, Ir shares faces with 2 La, edges with 4 La, and corners with 2 La and 6 Ni.", "The relaxed crystal is itself among the listed phases, one from the Materials Project, and the Materials Project or the COD lists a sample in its space group.", "Occupations of the d shells' natural orbitals, out of 1 for each spin, with U = 2.4 eV on Ni: Ni, majority 1.00, 0.99 × 4 and minority 0.99 × 3, 0.16, 0.14.", "The electrons with a U may settle in several states, and this is the lowest that a search found in this cell.", "The band gap is indirect, from a point near k = (0.5, 0.45, 0.01) to the zone-boundary point k = (0.5, 0, 0). Both edges of the gap belong to the majority spin. The least direct gap within one spin lies at a point near k = (0.5, 0.42, 0). Here k is in the reciprocal axes of the conventional cell.", "The crystal has moments on Ir, which has no U, and in our tests on such compounds so narrow a gap in r²SCAN+U was typically a seventh of HSE06's.", "That build's U acts on slightly different orbitals, and its runs started from the ground state's moments, but not from its filling of the orbitals. The two runs' gaps are 0.35 eV with the coupling and 0.15 eV without it. The gap with the coupling is given as it stands, so its difference from the ground state's own gap includes the change of PAW data. With the coupling, single spins ended up to 82° from their starting order and axis, so its changes include that.", "With spin–orbit coupling, Ir's spin density can point many ways within each atom, and r²SCAN has no unique form for that. The run with it takes the locally collinear form, which follows the spin's direction at each point. The gap and Ir's spin can depend strongly on that choice, and on the code. The projected form, which is our DFT code's default and takes only the spin along one axis, tends to give narrower gaps, and the multicollinear form wider ones. None is known to be the most accurate. We haven't tested this form's energies or densities of states against another code."]}, "run_times": {"relaxation_and_ground_state": ["The learned potential PET-OMat, first guess at the structure, which DFT may not use (20 atoms): 8 s on 4 vCPUs (AMD EPYC).", "Our DFT code, r²SCAN+U single point, 5 runs (20 atoms): from 11 s (24 k-points, spin-polarised, light settings) to 26 s (36 k-points, spin-polarised) on 4 vCPUs (AMD EPYC), summing to 85 s.", "Our DFT code, r²SCAN+U single point, 22 runs (spin-polarised): from 9 s (20 atoms, 72 k-points, light settings) to 46 s (40 atoms, 80 k-points) on 16 vCPUs (AMD EPYC), summing to 8.1 min.", "Our DFT code, r²SCAN+U search for the lowest filling of the orbitals, 2 runs (20 atoms, 12 k-points, spin-polarised, light settings): 14 s to 1.9 min each on 4 vCPUs (AMD EPYC).", "Our DFT code, r²SCAN+U relaxation, 3 runs (spin-polarised): from 31 s (20 atoms, 72 k-points, 6 steps) to 84 s (20 atoms, 150 k-points, 10 steps) on 16 vCPUs (AMD EPYC), summing to 3.3 min.", "Our DFT code, r²SCAN+U single point with band energies, 3 runs (20 atoms, 160 k-points, spin-polarised): from 27 s (bands at 70 k-points) to 44 s (bands at 44 k-points) on 16 vCPUs (AMD EPYC), summing to 1.9 min.", "Our DFT code, r²SCAN+U single point with band energies (20 atoms, 60 k-points, bands at 20 k-points, spin-polarised): 2.4 min on 4 vCPUs (Intel Xeon).", "Our DFT code, r²SCAN+U+SOC single point with band energies (20 atoms, 60 k-points, bands at 20 k-points, with a search for the band edges over many further k-points): 5.7 min on 16 vCPUs (Intel Xeon).", "Together these used 5.5 vCPU-hours."]}}